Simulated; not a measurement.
{"formula": "TlCuSe", "space_group": "P4/nmm", "property": "electric field gradients and quadrupole couplings", "method": {"name": "r²SCAN+rVV10", "program": "dft", "known_error": "In our tests on 74 crystals, 83 quadrupole couplings of various elements lay typically 10% from the measured ones, and within 25% four times in five, though small ones can be far off."}, "notes": ["The gradients are for atoms at rest. Vzz is the tensor's principal value of largest size. A coupling is the size of eQVzz/h, for the isotope's tabulated quadrupole moment Q (Stone, IAEA, INDC(NDS)-0833, 2021).", "Spin–orbit coupling is left out, which can move the gradients at and beside Tl. In our tests it moved some heavy elements' by next to nothing, and Bi's in Bi₂Se₃ by over half.", "We haven't compared a gradient at Tl with measurement, so the known error doesn't cover it.", "The remaining notes are on the crystal's structure and ground state.", "r²SCAN+rVV10 puts Cu's and Ag's filled d levels too high, so such a compound's gap is typically 0.6 to 1.1 eV too narrow, and can close."], "caution": "The crystal's structure or ground state is in some doubt; see the notes after the results.", "values": {"sites": {"Tl": {"Vzz_1e21_V_per_m2": 3.25, "asymmetry": 0.0}, "Cu": {"Vzz_1e21_V_per_m2": -0.79, "asymmetry": 0.0, "Vzz_axis": "along c", "isotope": "63Cu", "quadrupole_coupling_size_MHz": 4.19, "highest_NQR_line_MHz": 2.1}, "Se": {"Vzz_1e21_V_per_m2": -0.032, "asymmetry": 0.0}}}, "structure": {"origin_choice": 2, "cell": {"a": 4.008, "c": 8.336}, "sites": [["Tl", "2c", 0.25, 0.25, 0.3475], ["Cu", "2a", 0.75, 0.25, 0], ["Se", "2c", 0.25, 0.25, 0.8201]], "relaxed_in": "r²SCAN+rVV10", "starting_structure": "a calculated one from the Open Quantum Materials Database"}, "ground_state": {"method": "r²SCAN+rVV10", "program": "dft", "energy_above_hull_meV_per_atom": 26, "magnetic_order": "none"}, "notes_on_the_results": {"notes": ["By Löwdin's projections, Cu's d orbitals hold 9.81 electrons, and dxy + dx²−y² − (dxz + dyz)/2 − dz² is −0.02, with z along the axis of Vzz. These counts move charge from anions to cations, so they compare only between sites with like neighbours, and to about 0.03 electron. A positive imbalance makes Vzz more positive, but uneven p orbitals, which aren't counted, often outweigh it.", "The remaining notes are on the crystal's structure and ground state.", "Another structure of this formula, one built by analogy with a form of TlAgSe, in space group Pnma, lies 11 meV per atom below the crystal."]}, "run_times": {"this_property": ["r²SCAN+rVV10 single point with electric field gradients (6 atoms, 294 k-points): 11 s on 4 vCPUs (AMD EPYC).", "r²SCAN+rVV10 single point (6 atoms, 294 k-points): 12 s on 4 vCPUs (AMD EPYC).", "Together these used 92 vCPU-seconds."]}}